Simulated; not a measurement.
{"formula": "SrCa3S4", "space_group": "Cmmm", "property": "phonon spectrum", "method": {"name": "harmonic phonons by finite displacements in r²SCAN", "program": "The DFT code for the forces and phonopy 4.13 for the dynamical matrices, with our own scripts for the force constants, their interpolation and the sums", "known_error": "In our tests of r²SCAN on insulators without moments, the highest optical frequency at Γ, without any longitudinal shift, was typically 1.3% from the measured one (91 crystals) and the entropy at 298 K 1.2% (62), with nine in ten within about 6 and 4%, but one soft polar mode was 30% too low. Those tests had phonopy's usual interpolation, and not this one, which hasn't been tested against measurement. It's least sure for the softest sound waves, which it can make too stiff or too soft, and so for the displacements, above all in layers, chains or molecules."}, "notes": ["The force constants are from frozen waves at 8 distinct wavevectors, on a superlattice that is at least 16 Å across.", "The LO–TO splitting is from Born charges and ε∞ found by perturbation theory with r²SCAN.", "The optical frequencies at Γ are without the shift of the longitudinal modes.", "The sums over the modes are given whether or not the crystal survives to each temperature, and leave out anharmonicity and thermal expansion.", "An instability between the calculated wavevectors could be missed, as could a weak one to a uniform strain.", "The Debye temperature is that of a Debye spectrum with the same mean frequency, and can lie far from the usual one, which rests on the sound waves.", "Wavevectors q are in the reciprocal axes of the conventional cell. After ≡ comes the shortest equivalent one.", "The remaining notes are on the crystal's structure and ground state.", "The gap in r²SCAN is typically 20 to 30% too narrow, by our tests."], "values": {"has_imaginary_modes": false, "highest_frequency_cm-1": 336, "optical_frequencies_at_gamma_cm-1": [109, 109, 136, 147, 148, 151, 174, 178, 180, 203, 204, 204, 212, 215, 226, 235, 250, 254, 259, 262, 275], "highest_longitudinal_frequency_at_gamma_cm-1": 336, "frequencies_at_zone_boundary_cm-1": {"q = (1, 0, 0) ≡ (0, 1, 0)": [75, 76, 90, 91, 111, 137, 142, 145, 162, 175, 180, 192, 205, 206, 210, 212, 214, 234, 235, 243, 261, 267, 280, 290], "q = (1/2, 1/2, 0)": [85, 86, 100, 101, 121, 121, 139, 152, 153, 165, 172, 196, 197, 198, 203, 205, 218, 228, 233, 242, 254, 256, 310, 328], "q = (1, 0, 1/2)": [98, 104, 109, 122, 144, 146, 149, 151, 174, 177, 177, 182, 205, 212, 214, 214, 215, 238, 247, 252, 254, 258, 261, 275], "q = (1/2, 1/2, 1/2)": [105, 120, 121, 133, 143, 153, 161, 168, 171, 189, 194, 198, 198, 202, 208, 211, 226, 228, 239, 242, 243, 250, 266, 269], "q = (0, 0, 1/2)": [108, 117, 132, 136, 144, 162, 162, 162, 178, 183, 183, 198, 202, 209, 211, 214, 219, 220, 236, 246, 248, 249, 260, 280]}, "dispersion_cm-1": {"(ζ, 0, 0)": {"ζ = 0": [0, 0, 0, 109, 109, 136, 147, 148, 151, 174, 178, 180, 204, 205, 212, 215, 222, 235, 249, 250, 254, 262, 275, 336], "ζ = 1/4*": [35, 44, 62, 112, 122, 134, 136, 142, 152, 170, 183, 186, 202, 205, 215, 217, 223, 225, 234, 234, 252, 278, 288, 333], "ζ = 1/2*": [68, 81, 108, 109, 116, 127, 131, 140, 159, 175, 187, 191, 195, 197, 197, 211, 218, 224, 233, 239, 249, 284, 297, 322], "ζ = 3/4*": [83, 92, 96, 98, 106, 121, 144, 148, 168, 169, 179, 185, 199, 204, 207, 210, 215, 234, 234, 243, 246, 275, 294, 302], "ζ = 1": [75, 76, 90, 91, 111, 137, 142, 145, 162, 175, 180, 192, 205, 206, 210, 212, 214, 234, 235, 243, 261, 267, 280, 290]}, "(0, ζ, 0)": {"ζ = 0": [0, 0, 0, 109, 109, 137, 147, 148, 151, 174, 178, 180, 203, 205, 212, 215, 226, 235, 242, 254, 257, 259, 275, 336], "ζ = 1/4*": [25, 25, 48, 108, 108, 135, 146, 148, 148, 178, 179, 184, 204, 205, 212, 219, 223, 235, 241, 245, 246, 265, 281, 333], "ζ = 1/2*": [47, 48, 91, 104, 104, 129, 142, 145, 146, 179, 190, 192, 204, 206, 213, 213, 227, 231, 236, 238, 241, 267, 285, 322], "ζ = 3/4*": [65, 66, 97, 97, 112, 138, 140, 143, 145, 180, 189, 196, 204, 206, 207, 214, 216, 235, 235, 239, 252, 264, 283, 305], "ζ = 1": [75, 76, 90, 91, 111, 137, 142, 145, 162, 175, 180, 192, 205, 206, 210, 212, 214, 234, 235, 243, 261, 267, 280, 290]}, "(0, 0, ζ)": {"ζ = 0": [0, 0, 0, 109, 110, 136, 147, 148, 151, 174, 178, 180, 203, 204, 212, 215, 224, 226, 250, 254, 259, 262, 275, 335], "ζ = 1/8*": [35, 44, 62, 113, 123, 137, 150, 152, 153, 176, 177, 185, 201, 206, 216, 216, 224, 230, 245, 251, 252, 256, 273, 331], "ζ = 1/4*": [67, 83, 113, 122, 138, 142, 155, 155, 170, 180, 184, 193, 196, 209, 211, 221, 224, 225, 239, 242, 242, 251, 266, 319], "ζ = 3/8*": [95, 110, 131, 132, 139, 160, 162, 163, 173, 183, 190, 194, 195, 211, 211, 216, 218, 228, 231, 243, 246, 248, 256, 299], "ζ = 1/2": [108, 117, 132, 136, 144, 162, 162, 162, 178, 183, 183, 198, 202, 209, 211, 214, 219, 220, 236, 246, 248, 249, 260, 280]}}, "density_of_states": {"bin_width_cm-1": 20, "percent_of_modes": [0, 0, 1, 2, 4, 8, 8, 10, 7, 13, 16, 11, 12, 4, 3, 2, 1]}, "mean_frequency_cm-1": 189, "mean_frequency_by_element_cm-1": {"Sr": 132, "Ca": 179, "S": 211}, "debye_temperature_of_the_mean_frequency_K": 363, "widest_gap_cm-1": 0, "zero_point_energy_meV_per_atom": 35.2, "vibrational_free_energy_meV_per_atom": {"50 K": 35, "100 K": 32, "200 K": 17, "298 K": -8, "600 K": -130, "1000 K": -350}, "vibrational_entropy_J_per_K_mol_atoms": {"50 K": 1.7, "100 K": 8.1, "200 K": 20.6, "298 K": 29.5, "600 K": 46.3, "1000 K": 58.9}, "isochoric_heat_capacity_J_per_K_mol_atoms": {"50 K": 4.7, "100 K": 14.1, "200 K": 21.2, "298 K": 23.2, "600 K": 24.5, "1000 K": 24.8}, "isochoric_specific_heat_at_298_K_J_per_g_K": 0.551, "mean_on_site_force_constant_N_per_m": {"Sr": 104, "Ca": 82, "S": 89}, "rms_displacement_along_one_axis_at_298_K_Å": {"Sr": 0.085, "Ca": 0.091, "S": 0.088}, "rms_displacement_along_one_axis_at_0_K_Å": {"Sr": 0.041, "Ca": 0.051, "S": 0.052}, "rms_displacement_by_axis_at_298_K_Å": {"Sr": {"a": 0.086, "b": 0.086, "c": 0.084}, "Ca": {"a": 0.091, "b": 0.091, "c": 0.092}, "S": {"a": 0.088, "b": 0.088, "c": 0.088}}}, "structure": {"cell": {"a": 8.187, "b": 11.575, "c": 4.09}, "sites": [["Sr", "2a", 0, 0, 0], ["Ca", "2b", 0.5, 0, 0], ["Ca", "4f", 0.25, 0.25, 0.5], ["S", "4h", 0.259, 0, 0.5], ["S", "4i", 0, 0.2545, 0]], "relaxed_in": "r²SCAN", "starting_structure": "a calculated one from the Alexandria database"}, "ground_state": {"method": "r²SCAN", "program": "dft", "energy_above_hull_meV_per_atom": 15, "magnetic_order": "none"}, "notes_on_the_results": {"notes": ["For the interpolation, each force constant, apart from the dipoles' part, which is summed by Ewald's method, is shared among its pair's periodic images, with weights that fall as the seventh power of their distance, and the shares are then adjusted to meet Born and Huang's conditions of rotational invariance and zero stress. That leaves the modes at the superlattice's own wavevectors as they were calculated.", "The zone's boundary is listed only where a wave doubles the cell. The softest mode there has 60% of its kinetic energy on Sr, 25% on S and 15% on Ca, and moves the atoms mostly along c. Sr moves furthest.", "The spectrum has no gap wider than 6 cm⁻¹.", "The dispersion's lines are in the reciprocal axes of the conventional cell, and run from Γ up to the wave that doubles the primitive cell. A point with * is interpolated, which is least sure for the lowest branches, and can make a real mode imaginary, or an imaginary one real. At ζ = 0 the longitudinal modes have their shift for that direction."]}, "run_times": {"this_property": ["r²SCAN single point, 13 runs (8 atoms, 128 k-points): 9 to 21 s each on 4 vCPUs (AMD EPYC), summing to 3.2 min.", "r²SCAN single point, 42 runs: from 8 s (16 atoms, 64 k-points) to 29 s (32 atoms, 32 k-points) on 16 vCPUs (AMD EPYC), summing to 11 min.", "r²SCAN DFPT permittivity and Born charges with their ground state (8 atoms, 80 k-points, further k-points of its own for the field's response): 13 s on 16 vCPUs (AMD EPYC).", "phonopy, phonon spectrum and thermal properties from given force constants (8 atoms): 2 s on 4 vCPUs (AMD EPYC).", "phonopy, phonon spectrum and thermal properties from given force constants (8 atoms): 6 s on 1 vCPU (Intel Xeon).", "phonopy, phonon density of states from given force constants (8 atoms): 2 s on 1 vCPU (Intel Xeon).", "phonopy, phonon dispersion from given force constants (8 atoms): 1 s on 1 vCPU (Intel Xeon).", "Together these used 3.1 vCPU-hours."]}}